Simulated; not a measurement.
{"formula": "CaInNbO5", "space_group": "C2/c", "property": "electronic permittivity and Born charges", "method": {"name": "HSE06 perturbation theory, with the ions held, on the structure from r²SCAN", "program": "dft", "known_error": "In our tests of HSE06 on 19 crystals without moments, the electronic permittivity was typically 2% from the measured one, and at worst 35% too low."}, "notes": ["The indices and the reflectance, at normal incidence, hold well below the gap and above the vibrations, and the polarisability is by Clausius and Mossotti's relation. A single permittivity is a mean over directions, and the single index and the reflectance follow from the mean electronic permittivity. The principal indices are listed lowest first, and the birefringence is their spread.", "Tensors have x along a and y in the plane of a and b, and a Born tensor is that of the atom at its site's listed position, with a row for each direction of the field. An element's sites are numbered in the structure's order.", "The remaining notes are on the crystal's structure and ground state.", "In a wide-gap oxide of Ti, V, Nb, Ta, Mo or W, the gap in r²SCAN is typically 0 to 15% below the measured edge of absorption, by our tests."], "caution": "Some of these results are doubtful; see the notes after them.", "structure": {"cell": {"a": 7.721, "b": 9.15, "c": 7.783, "beta": 118.81}, "sites": [["Ca", "4e", 0, 0.3047, 0.25], ["In", "4e", 0, 0.663, 0.25], ["Nb", "4a", 0, 0, 0], ["O", "4e", 0, 0.0415, 0.25], ["O", "8f", 0.0144, 0.2178, 0.5366], ["O", "8f", 0.2092, 0.498, 0.8632]], "relaxed_in": "r²SCAN", "starting_structure": "a guess, made by putting other elements into a known structure and scaling its cell"}, "values": {"electronic_permittivity": 3.83, "refractive_index": 1.96, "principal_refractive_indices": [1.931, 1.939, 2.003], "birefringence": 0.072, "reflectance_below_the_gap": 0.105, "electronic_polarisability_Å3_per_formula_unit": 14.0, "electronic_permittivity_tensor": [[3.78, 0, -0.11], [0, 3.76, 0], [-0.11, 0, 3.96]], "born_charges_e": [{"site": "Ca", "mean": 2.41, "tensor": [[2.23, 0, 0.05], [0, 2.73, 0], [0.02, 0, 2.27]]}, {"site": "In", "mean": 3.33, "tensor": [[3.32, 0, 0.25], [0, 3.58, 0], [0.18, 0, 3.09]]}, {"site": "Nb", "mean": 7.29, "tensor": [[7.36, -0.06, -0.68], [0.61, 6.25, 0.56], [-0.53, -0.03, 8.27]]}, {"site": "O1", "mean": -3.06, "tensor": [[-2.33, 0, 2.29], [0, -1.55, 0], [2.3, 0, -5.28]]}, {"site": "O2", "mean": -2.4, "tensor": [[-1.61, 0.35, 0.39], [0.19, -3.5, -0.39], [0.36, -0.66, -2.1]]}, {"site": "O3", "mean": -2.58, "tensor": [[-3.68, -0.27, -1.34], [-0.45, -2.0, -0.26], [-1.35, -0.17, -2.08]]}]}, "ground_state": {"method": "r²SCAN", "program": "dft", "energy_above_hull_meV_per_atom": 144, "magnetic_order": "none"}, "notes_on_the_results": {"notes": ["The structure's stability wasn't tested in HSE06. In r²SCAN a vibration at Γ is imaginary, at 116i cm⁻¹.", "The remaining notes are on the crystal's structure and ground state.", "The crystal's relaxation moved far from the starting structure."]}, "run_times": {"this_property": ["HSE06 single point (16 atoms, 16 k-points): 10 s on 16 vCPUs (Intel Xeon).", "HSE06 DFPT permittivity and Born charges with their ground state (16 atoms, 16 k-points, further k-points of its own for the field's response): 49 s on 16 vCPUs (AMD EPYC).", "Together these used 16 vCPU-minutes."]}}